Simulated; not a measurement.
{"formula": "Fe2MnGa", "space_group": "F-43m", "property": "magnetocrystalline anisotropy and orbital moments", "method": {"name": "r²SCAN with spin–orbit coupling, by second variation with a local stand-in for r²SCAN's exchange–correlation kernel in the spins' response", "program": "dft", "known_error": "We haven't tested its orbital moments against measurements."}, "notes": ["Orbital moments are means over a site's atoms, within atomic spheres, in second variation, and positive where parallel to the atom's spin.", "The finest k-mesh has 729 points, with 41 empty bands and a smearing of 0.1 eV.", "An element's sites are numbered as they come in the structure.", "The remaining notes are on the crystal's structure and ground state.", "r²SCAN puts the magnetic metals Cr, Fe and Co too low in energy beside many of their compounds, so one that has been made can seem unstable, most of all where that element is among its competing phases.", "r²SCAN can give a metal moments that are too large, or that the real one lacks, and can choose the wrong order."], "values": {"anisotropy_constant_MJ_per_m3": null, "spin_magnetisation_T": 1.89, "orbital_moments_μB": {"spins along a": {"Fe1": 0.049, "Fe2": 0.037, "Mn": 0.008}}}, "structure": {"cell": {"a": 5.855}, "sites": [["Fe", "4a", 0, 0, 0], ["Fe", "4c", 0.25, 0.25, 0.25], ["Mn", "4b", 0.5, 0.5, 0.5], ["Ga", "4d", 0.75, 0.75, 0.75]], "relaxed_in": "r²SCAN", "starting_structure": "a calculated one from the Alexandria database"}, "ground_state": {"method": "r²SCAN", "program": "dft", "energy_above_hull_meV_per_atom": 31, "magnetic_order": "ferromagnetic"}, "notes_on_the_results": {"notes": ["Spin–orbit coupling is added to the collinear state by second variation. In r²SCAN the spin moments within atomic spheres are Fe1 2.66, Fe2 2.50, Mn 3.32, Ga −0.11 μB.", "The crystal and its order are cubic, so to second order in the coupling no direction is favoured. The fourth-order constant that is left isn't calculated. In a metal it is usually some hundredths of a MJ/m³, but can be much more where an atom has a large orbital moment."]}, "run_times": {"this_property": ["r²SCAN single point with force-theorem magnetic anisotropy (4 atoms, 9×9×9 k-mesh, spin-polarised): 22 s on 4 vCPUs (AMD EPYC)."]}}